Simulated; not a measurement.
{"formula": "BaSr2F6", "space_group": "I4/mmm", "property": "dielectric response", "method": {"name": "r²SCAN perturbation theory, at 0 K", "program": "dft", "known_error": "In our tests against measurements, in r²SCAN, electronic permittivities of main-group and closed-shell compounds were typically 4% too high (65 crystals), and static ones under 20 were 4% off (85, mostly measured at room temperature)."}, "notes": ["The indices and the reflectance, at normal incidence, hold well below the gap and above the vibrations, and the polarisability is by Clausius and Mossotti's relation. A single permittivity is a mean over directions, and the single index and the reflectance follow from the mean electronic permittivity. The principal indices are listed lowest first, and the birefringence is their spread.", "Tensors have x along a and y in the plane of a and b, and a Born tensor is that of the atom at its site's listed position, with a row for each direction of the field. An element's sites are numbered in the structure's order.", "The listed frequencies are harmonic, at Γ and transverse, with each degenerate set given once. Stability away from Γ wasn't calculated.", "The remaining notes are on the crystal's structure and ground state.", "The gap of a halide in r²SCAN is typically 25 to 35% too narrow, by our tests."], "values": {"static_permittivity": 7.11, "electronic_permittivity": 2.21, "ionic_permittivity": 4.91, "refractive_index": 1.48, "principal_refractive_indices": [1.484, 1.484, 1.486], "birefringence": 0.002, "reflectance_below_the_gap": 0.038, "electronic_polarisability_Å3_per_formula_unit": 10.7, "static_permittivity_tensor": [[7.11, 0, 0], [0, 7.11, 0], [0, 0, 7.12]], "electronic_permittivity_tensor": [[2.2, 0, 0], [0, 2.2, 0], [0, 0, 2.21]], "born_charges_e": [{"site": "Ba", "mean": 2.55, "tensor": [[2.53, 0, 0], [0, 2.53, 0], [0, 0, 2.6]]}, {"site": "Sr", "mean": 2.41, "tensor": [[2.41, 0, 0], [0, 2.41, 0], [0, 0, 2.43]]}, {"site": "F1", "mean": -1.21, "tensor": [[-1.2, 0, 0], [0, -1.2, 0], [0, 0, -1.22]]}, {"site": "F2", "mean": -1.24, "tensor": [[-1.18, 0, 0], [0, -1.29, 0], [0, 0, -1.25]]}], "infrared_active_frequencies_cm-1": [84, 157, 188, 205, 208, 265, 357], "permittivity_that_each_adds": [0.01, 0.01, 0.14, 3.08, 1.63, 0.05, 0.0], "other_optical_frequencies_cm-1": [101, 170, 183, 194, 208, 271, 274, 278, 351], "highest_polar_longitudinal_frequency_cm-1": 373}, "structure": {"cell": {"a": 4.177, "c": 17.895}, "sites": [["Ba", "2a", 0, 0, 0], ["Sr", "4e", 0, 0, 0.3295], ["F", "4d", 0, 0.5, 0.25], ["F", "8g", 0, 0.5, 0.0904]], "relaxed_in": "r²SCAN", "starting_structure": "a calculated one from the Alexandria database"}, "ground_state": {"method": "r²SCAN", "program": "dft", "energy_above_hull_meV_per_atom": 14, "magnetic_order": "none"}, "notes_on_the_results": {"notes": ["Of the 4.91 that the ions add to the mean permittivity, 3.08 comes from the vibration at 205 cm⁻¹ (kinetic energy 71% F and 26% Sr) and 1.63 from that at 208 cm⁻¹ (72% F and 22% Sr). The lowest vibration that adds 0.1 or more is at 188 cm⁻¹ (89% F), and adds 0.14. The polar vibrations' mean frequency, weighted by what each adds and taken over inverse squares, is 206 cm⁻¹.", "The lowest optical vibration's kinetic energy is 52% Ba, 31% Sr and 16% F, and the highest one's 91% F.", "The structure's symmetry forbids piezoelectricity."]}, "run_times": {"this_property": ["r²SCAN DFPT Γ-point phonons, permittivity and Born charges with their ground state (9 atoms, 64 k-points, further k-points of its own for the field's response): 15 s on 16 vCPUs (AMD EPYC)."]}}